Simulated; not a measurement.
{"formula": "Mg2H3F", "space_group": "Cmcm", "property": "effective masses", "method": {"name": "r²SCAN without spin–orbit coupling or phonons, as the bare bands' conductivity masses, averaged over each edge's carriers at 300 K", "program": "The DFT code and BoltzTraP2 26.3.1", "known_error": "In our tests against HSE06 with spin–orbit coupling, r²SCAN's mean masses were 8% off for the electrons of 12 semiconductors and 13% off for the holes of nine, which were mostly too light."}, "notes": ["A carrier's mass is the harmonic mean over directions.", "The distance to the next band is the least at one k-point, among the states within 0.1 eV of the edge.", "Coordinates of k are in the reciprocal axes of the conventional cell.", "The remaining notes are on the crystal's structure and ground state.", "The gap in r²SCAN is typically 20 to 30% too narrow, by our tests."], "caution": "Some of these results are doubtful; see the notes after them.", "structure": {"cell": {"a": 6.349, "b": 6.468, "c": 6.038}, "sites": [["Mg", "4a", 0, 0, 0], ["Mg", "4c", 0, 0.4941, 0.25], ["H", "4c", 0, 0.1949, 0.25], ["H", "8e", 0.3047, 0, 0], ["F", "4c", 0, 0.8005, 0.25]], "relaxed_in": "r²SCAN", "starting_structure": "a calculated one from the Alexandria database"}, "values": {"electron_mass_mₑ": 0.54, "electron_masses_by_direction_mₑ": {"along c": 0.46, "along b": 0.55, "along a": 0.63}, "electron_density_of_states_mass_mₑ": 1.2, "effective_density_of_conduction_states_at_300_K_per_cm3": 3.4e+19, "conduction_bottom_at": "near k = (0, 1, 0.49)", "distance_to_the_next_conduction_band_eV": 0.0, "hole_mass_mₑ": 1.5, "hole_masses_by_direction_mₑ": {"along b": 0.88, "along a": 1.9, "along c": 2.5}, "hole_density_of_states_mass_mₑ": 2.4, "effective_density_of_valence_states_at_300_K_per_cm3": 9.5e+19, "valence_top_at": "near k = (0.2, 0, 0)", "distance_to_the_next_valence_band_eV": 0.11}, "ground_state": {"method": "r²SCAN", "program": "dft", "energy_above_hull_meV_per_atom": 20, "magnetic_order": "none"}, "notes_on_the_results": {"notes": ["HSE06 puts the conduction bottom near k = (0, 0.55, 0), so the electrons' masses may differ from these."]}, "run_times": {"this_property": ["r²SCAN single point with band energies, 3 runs (12 atoms, 72 k-points): from 5 s (bands at 2 k-points) to 10 s (bands at 93 k-points) on 4 vCPUs (Intel Xeon), summing to 21 s.", "r²SCAN single point with band energies, 4 runs (12 atoms, 72 k-points): from 4 s (bands at 289 k-points) to 9 s (bands at 320 k-points) on 16 vCPUs, summing to 25 s.", "BoltzTraP2, band interpolation and Boltzmann transport (12 atoms, 4 bands, 603 irreducible k-points): 30 s on 4 vCPUs (AMD EPYC).", "Together these used 10 vCPU-minutes."]}}